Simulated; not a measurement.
{"formula": "Co2HfAl", "space_group": "Fm-3m", "property": "plasma frequency and Fermi velocity", "method": {"name": "r²SCAN", "program": "The DFT code and BoltzTraP2 26.3.1", "known_error": "In our tests on 28 metals, its plasma frequencies missed the measured ones by 13% in the median and were mostly too high, most of all in the magnets Fe and FeSn, at 1.7 and 2.6 times the measured."}, "notes": ["BoltzTraP2 interpolated the bands from 189 irreducible k-points. The sums over the Fermi surface are at 300 K, without spin–orbit coupling, averaged over magnetic domains. The plasma frequency is Drude's, unscreened. All electrons are taken to have one mean free path λ, which isn't calculated. Correlations that make electrons heavier are left out.", "These are the figures of the magnetic order that is given, and can change much with that order.", "The remaining notes are on the crystal's structure and ground state.", "r²SCAN can give a metal moments that are too large, or that the real one lacks, and can choose the wrong order."], "caution": "The crystal's structure or ground state is in some doubt; see the notes after the results.", "values": {"plasma_frequency_eV": 4.01, "rms_fermi_velocity_1e5_m_per_s": 6.08, "resistivity_times_mean_free_path_1e-16_ohm_m2": 18.8}, "structure": {"cell": {"a": 6.029}, "sites": [["Co", "8c", 0.25, 0.25, 0.25], ["Hf", "4a", 0, 0, 0], ["Al", "4b", 0.5, 0.5, 0.5]], "relaxed_in": "r²SCAN", "starting_structure": "a calculated one from the Materials Project"}, "ground_state": {"method": "r²SCAN", "program": "dft", "energy_above_hull_meV_per_atom": 0, "magnetic_order": "antiferromagnetic"}, "notes_on_the_results": {"notes": ["The remaining notes are on the crystal's structure and ground state.", "In its magnetic order, a distortion strains the crystal by up to 2.1%, which is averaged out in the structure that is given."]}, "run_times": {"this_property": ["r²SCAN single point with band energies, 3 runs (8 atoms, 768 k-points, spin-polarised): from 17 s (bands at 75 k-points) to 22 s (bands at 320 k-points) on 16 vCPUs (AMD EPYC), summing to 58 s.", "BoltzTraP2, band interpolation and Boltzmann transport, 2 runs (8 atoms, 8 bands): 5 s (75 irreducible k-points) and 5 s (189 irreducible k-points) on 4 vCPUs (Intel Xeon).", "Together these used 16 vCPU-minutes."]}}